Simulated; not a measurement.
{"formula": "YScNb2Ge2", "space_group": "P4mm", "property": "optical response and colour of a metal", "method": {"name": "r²SCAN", "program": "dft", "known_error": "In our tests on 21 metals, its reflectance near 633 nm missed the measured one by 4 percentage points in the median, but by 19 to 28 in copper, TiN and AuAl₂, and in an earlier test by 38 in VN."}, "notes": ["The spectrum is that of independent particles, without local fields or spin–orbit coupling. The free electrons' damping isn't calculated, but taken as 0.1 eV. The transitions between bands are smeared by 0.1 eV, and their lifetimes, which would smooth peaks and dips, are left out.", "A reflectance is a flat surface's at normal incidence, and the colour is that of its mirror reflection in daylight. They and ε are means over polarisations. The film is free-standing and has that mean ε, and the sunlight is AM1.5G. The sphere is far smaller than the wavelength, and a value for a range is a mean over photon energy.", "These are the figures of the magnetic order that is given, and can change much with that order. The plasma energy and colour can be far off if the moments are false.", "The lowest plasmon is taken as the first energy at which ε₁ rises through zero with an ε₂ under 2, or under 5 if that zero is sharp. The strongest peak of energy loss can lie far higher. Over 8 eV ε₁ often grazes zero, so the plasmon can be many eV wide, and another zero could have counted. Its energy hasn't been tested against measurement.", "The remaining notes are on the crystal's structure and ground state.", "r²SCAN can give a metal moments that are too large, or that the real one lacks, and can choose the wrong order."], "values": {"unscreened_plasma_energy_of_free_electrons_eV": 3.55, "least_unscreened_plasma_energy_over_polarisations_eV": 2.36, "polarisation_of_plasmon_and_onset": "across c", "lowest_plasmon_eV": 16.82, "interband_onset_eV": null, "reflectance_percent": {"450 nm": 53, "550 nm": 50, "633 nm": 49, "650 nm": 49}, "permittivity_at_633_nm": {"ε1": 7.2, "ε2": 20}, "interband_ε2": {"0.5 eV": 25, "0.75 eV": 17, "1 eV": 16, "1.25 eV": 19, "1.5 eV": 22, "2 eV": 19, "3 eV": 18, "5 eV": 8.0}, "colour_CIELAB": {"L*": 76, "a*": 0, "b*": -2, "C*": 2}, "sunlight_absorbed_by_an_opaque_piece_percent": 48, "daylight_through_a_10_nm_film_percent": 22, "width_of_hyperbolic_range_eV": 0.0, "absorption_of_a_small_sphere_in_water_um2_per_um3": {"400 to 700 nm": 12, "700 to 1350 nm": 4.8}, "mean_interband_ε2_from_800_to_2500_nm": 19}, "structure": {"cell": {"a": 3.963, "c": 7.71}, "sites": [["Y", "1a", 0, 0, 0], ["Sc", "1b", 0.5, 0.5, 0.2944], ["Nb", "2c", 0.5, 0, 0.6371], ["Ge", "1a", 0, 0, 0.3867], ["Ge", "1b", 0.5, 0.5, 0.8879]], "relaxed_in": "r²SCAN", "starting_structure": "a calculated one from the Open Quantum Materials Database"}, "ground_state": {"method": "r²SCAN", "program": "dft", "energy_above_hull_meV_per_atom": 13, "magnetic_order": "ferromagnetic"}, "notes_on_the_results": {"notes": ["The free electrons' plasma energy is 3.55 eV (4.0 across c and 2.4 along c). The plasmon is given for light polarised across c, where the crystal conducts best. That polarisation's ε₁ first rises through zero at 0.91 eV, but with an ε₂ of 21 that is too damped to count as a plasmon. The lowest zero that is sharp, or has little loss, is the plasmon at 16.82 eV.", "Up to 8 eV, the mean ε₂ of the transitions between bands has local peaks of 23 at 1.6 eV and 9.6 at 6.6 eV. For light polarised across c, the ε₂ of the transitions between bands is already over 1 at 0.3 eV, the lowest energy that is looked at, so no onset is given. A clear window, in which it stays under 1 just above the plasmon, is looked for only where the plasmon lies under 5 eV.", "At 633 nm, depending on the polarisation, it reflects 47% across c and 52% along c, a contrast of 5 points.", "The absorption of a small sphere of it in water has no strong, clear peak between 0.5 and 5 eV, but rises to 52 μm² per μm³ by 5 eV. The sphere's plasmon needs ε₁ near −3.5 and a small ε₂.", "From 4.32 eV to 4.99 eV, ε₁ is negative for one polarisation and positive for another, and that is the widest of several such stretches. But to count as hyperbolic it has to be larger in size than ε₂ in both, and no such range is 0.05 eV wide. Within that stretch it comes nearest at 4.52 eV, where ε is −0.93 + 8.9i across c and 0.75 + 7.2i along c."]}, "run_times": {"this_property": ["r²SCAN single point with independent-particle optics (6 atoms, 784 k-points, 196-point k-mesh for the optics, 96 bands, k·p interpolation between the k-points, spin-polarised): 87 s on 4 vCPUs (AMD EPYC)."]}}